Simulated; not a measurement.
{"formula": "YMg3Pd12", "space_group": "P4/mmm", "property": "relaxed structure and formation energy", "method": {"name": "r²SCAN", "program": "dft", "known_error": "On alloys and other crystals with few anions or none in our tests, it missed measured formation enthalpies by 0.05 eV per atom and volumes by 1.5% on average. Its competing phases and elements may have used any of our builds. Put on one zero, their energies agreed within 0.13 meV per atom in nine of ten, but about one magnetic run in fifty ended in another state."}, "notes": ["A learned potential took the relaxation's first steps, and DFT finished it. No distortion of lower symmetry was looked for, except any that an order of spins or orbitals brings, so the crystal may be unstable against one.", "The hull is built from a list of measured and predicted phases of these elements, in the same method. Most of those were relaxed by a learned potential and then loosely by DFT, which in a few left the potential's cell as it was.", "In our tests the cohesive energies of 22 transition metals missed by 0.4 eV per atom on average, and a compound carries its elements' errors in proportion.", "The states at the Fermi level are averaged over about 0.1 eV.", "A label such as Mg1 counts that element's sites, in the structure's order.", "The formation energy is relative to hcp Y (ferromagnetic in r²SCAN, unlike the real metal; the moments lower that metal by about 40 meV per Y atom), hcp Mg and fcc Pd (ferromagnetic in r²SCAN, unlike the real metal; the moments lower that metal by about 10 meV per Pd atom).", "Our list of phases has no other structure of this formula, so none was compared."], "values": {"formation_energy_eV_per_atom": -0.559, "energy_above_hull_meV_per_atom": 15, "cohesive_energy_eV_per_atom": 4.21, "band_gap_eV": 0.0, "states_at_fermi_level_per_eV_per_atom": 0.81, "unenhanced_sommerfeld_coefficient_mJ_per_K2_per_mol_of_atoms": 1.91, "density_g_per_cm3": 9.5, "volume_Å3_per_atom": 15.71, "magnetic_order": "none", "dimensions_of_bonding": 3, "is_polar": false, "nearest_neighbours_Å": {"Mg–Pd": 2.76, "Pd–Pd": 2.76, "Y–Pd": 2.83}, "neighbours": {"Y": "12 Pd (4 at 2.83 and 8 at 2.90 Å) [cuboctahedron]", "Mg1 and Mg2": "12 Pd at 2.76 to 2.83 Å [cuboctahedron]", "Pd1": "4 Y at 2.83 Å and 8 Pd at 2.90 Å [cuboctahedron]", "Pd2 and Pd3": "8 Pd at 2.76 to 2.77 Å and 4 Mg at 2.83 Å [cuboctahedron]", "Pd4": "8 Pd (2 at 2.77, 4 at 2.83 and 2 at 2.90 Å), 2 Mg at 2.77 Å and 2 Y at 2.90 Å [cuboctahedron]", "Pd5": "4 Mg (2 at 2.76 and 2 at 2.77 Å) and 8 Pd (2 at 2.76, 2 at 2.77 and 4 at 2.83 Å) [cuboctahedron]"}, "shortest_distances_of_other_pairs_Å": {"Mg–Mg": 3.81}, "lowest_mixture_of_other_formulas": [{"formula": "MgPd3", "space_group": "I4/mmm", "share_of_atoms": 0.75, "formation_energy_eV_per_atom": -0.471, "structure_is_from": "the Materials Project"}, {"formula": "YPd3", "space_group": "Pm-3m", "share_of_atoms": 0.25, "formation_energy_eV_per_atom": -0.883, "structure_is_from": "the Materials Project"}], "energy_above_that_mixture_meV_per_atom": 15}, "structure": {"cell": {"a": 4.006, "c": 15.666}, "sites": [["Y", "1a", 0, 0, 0], ["Mg", "1b", 0, 0, 0.5], ["Mg", "2g", 0, 0, 0.2566], ["Pd", "1c", 0.5, 0.5, 0], ["Pd", "1d", 0.5, 0.5, 0.5], ["Pd", "2h", 0.5, 0.5, 0.2565], ["Pd", "4i", 0, 0.5, 0.1342], ["Pd", "4i", 0, 0.5, 0.3785]], "relaxed_in": "r²SCAN", "before_relaxation": {"source": "a calculated one from the Alexandria database", "space_group": "P4/mmm", "cell": {"a": 4.032, "c": 15.91}, "sites": [["Y", "1a", 0, 0, 0], ["Mg", "1b", 0, 0, 0.5], ["Mg", "2g", 0, 0, 0.2566], ["Pd", "1c", 0.5, 0.5, 0], ["Pd", "1d", 0.5, 0.5, 0.5], ["Pd", "2h", 0.5, 0.5, 0.2562], ["Pd", "4i", 0, 0.5, 0.1339], ["Pd", "4i", 0, 0.5, 0.3785]]}}, "notes_on_the_results": {"notes": ["The relaxed crystal is itself among the listed phases, one from Alexandria.", "No lower state came from starting with parallel or opposed spins."]}, "run_times": {"relaxation_and_ground_state": ["The learned potential PET-MAD, first guess at the structure, which DFT may not use (16 atoms): 13 s on 4 vCPUs (AMD EPYC).", "r²SCAN single point, 10 runs (16 atoms): from 14 s (144 k-points, light settings) to 44 s (144 k-points, spin-polarised, light settings) on 4 vCPUs, summing to 4.5 min.", "r²SCAN single point, 2 runs (16 atoms): 9 s (144 k-points, spin-polarised, light settings) and 46 s (864 k-points) on 16 vCPUs.", "r²SCAN relaxation, 2 runs (16 atoms): 17 s (243 k-points, 5 steps) and 20 s (864 k-points, 4 steps) on 16 vCPUs.", "r²SCAN single point with band energies (16 atoms, 196 k-points, bands at 103 k-points): 17 s on 16 vCPUs (Intel Xeon).", "Together these used 48 vCPU-minutes."]}}